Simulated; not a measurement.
{"material": "amorphous Zr₀.₉P₀.₁O₂.₀₅ on 4H-SiC", "family": "amorphous insulators on GaN and silicon carbide", "design": {"channel": "4H-SiC", "host": "Zr", "guest": "P", "share": 0.1, "nitrogen": 0}, "what": "one periodic stack of amorphous Zr₀.₉P₀.₁O₂.₀₅ and 4H-SiC(0001), with two interfaces", "formula": "Zr31C120H24O84P4Si120", "method": "Quenched from the melt with the learned potential PET-MAD, and partly relaxed in r²SCAN with the channel's inner planes held. The barriers use this stack's line-up, HSE06 edges for the channel, and dielectric-dependent PBE0 edges for the vibrating glass. The channel is two mirrored halves, whose backs are capped with hydrogen and face each other across a gap.", "check_against_measurements": {"summary": "Barriers for holes were compared with 18 photoemission values from three groups, mostly of simple oxides on GaN. A change of insulator within one group's values was 0.63 eV off, against 1.03 eV for predicting no change, but among the metal oxides alone it was hardly better than predicting no change. Barriers for electrons failed the same check (1.6 eV off, no better than no change), and oxynitrides, the interface's own dipole and the other properties are unchecked.", "properties": {"barrier for holes": {"bar": "missed, with an error in a change of 0.63 eV, where 0.5 was allowed and predicting no change gives 1.03", "least_change_taken_as_resolved": "0.65 eV"}}, "failed": {"barrier for electrons": "an error in a change of 1.63 eV, against a bar of 0.50 and 1.60 for predicting no change"}}, "known_limit": "Against 12 measured cases on GaN and SiC, ten of this method's conduction edges were within about 0.8 eV, as often high as low. MgO's was about 3 eV too low, and that of an oxide of Al and Ti 1.5 eV too high. So a change in the barrier for electrons between insulators was no better than predicting none.", "caveats": ["By our own rule, a cell is partly crystallised if its cations' strongest Bragg peak is over half a perfect crystal's. Glassy ones have 0.15 to 0.4 of it, and some lie between.", "The hybrid's gaps of these glasses can miss those of real films by about 2 eV either way. Silica's is 9.9 eV against a measured 8.9 (Afanas'ev and Stesmans, 2000), and MgO's barriers on GaN are 2.3 eV for holes and 0.1 for electrons, against a measured 1.2 and 2.8 (Supardan and colleagues, 2019)."], "quench_ps": 13.8, "partly_crystallised": false, "strongest_bragg_peak_of_the_cations": 0.262, "barriers_ev": {"electrons": 0.327, "holes": 2.332}, "r2scan_gap_at_one_k_point_ev": 2.615, "largest_force_left_ev_angstrom": 0.072, "structure_from_learned_potential": {"lattice_angstrom": [[9.228, 5.328, 0.0], [-9.228, 5.328, 0.0], [0.0, 0.0, 47.0]], "sites_fractional": [["Si", 0.0014, 0.501, 0.5833], ["Si", 0.1689, 0.8364, 0.584], ["Si", 0.9989, 0.0017, 0.5841], ["Si", 0.1705, 0.3366, 0.5833], ["Si", 0.3354, 0.6726, 0.5827], ["Si", 0.3314, 0.1653, 0.584], ["Si", 0.503, 0.5052, 0.5822], ["Si", 0.6684, 0.8333, 0.5827], ["Si", 0.5013, 0.0042, 0.5834], ["Si", 0.6676, 0.3368, 0.5841], ["Si", 0.8356, 0.6684, 0.582], ["Si", 0.8359, 0.1689, 0.5827], ["C", 0.1671, 0.6691, 0.5701], ["C", 0.3344, 0.0023, 0.5696], ["C", 0.1669, 0.1683, 0.5704], ["C", 0.3343, 0.5032, 0.5697], ["C", 0.5029, 0.8374, 0.5699], ["C", 0.4988, 0.3341, 0.5707], ["C", 0.6687, 0.6687, 0.5686], ["C", 0.8337, 0.001, 0.5696], ["C", 0.669, 0.1702, 0.5703], ["C", 0.8348, 0.5006, 0.5697], ["C", 0.0026, 0.8371, 0.5702], ["C", 0.0034, 0.3348, 0.5698], ["Si", 0.1665, 0.6672, 0.5298], ["Si", 0.3334, 0.0005, 0.5297], ["Si", 0.1666, 0.1668, 0.5299], ["Si", 0.3331, 0.5003, 0.5295], ["Si", 0.5005, 0.8342, 0.5297], ["Si", 0.4996, 0.333, 0.53], ["Si", 0.6669, 0.6671, 0.5291], ["Si", 0.8334, 1.0, 0.5296], ["Si", 0.6669, 0.1673, 0.5299], ["Si", 0.8335, 0.4997, 0.5297], ["Si", 0.0008, 0.8344, 0.5299], ["Si", 0.0007, 0.3335, 0.5296], ["C", 0.1667, 0.5, 0.5162], ["C", 0.3333, 0.8333, 0.5162], ["C", 0.1667, 1.0, 0.5162], ["C", 0.3333, 0.3333, 0.5162], ["C", 0.5, 0.6667, 0.5162], ["C", 0.5, 0.1667, 0.5162], ["C", 0.6667, 0.5, 0.5162], ["C", 0.8333, 0.8333, 0.5162], ["C", 0.6667, 1.0, 0.5162], ["C", 0.8333, 0.3333, 0.5162], ["C", 0.0, 0.6667, 0.5162], ["C", 0.0, 0.1667, 0.5162], ["Si", 0.1667, 0.5, 0.4759], ["Si", 0.3333, 0.8333, 0.4759], ["Si", 0.1667, 1.0, 0.4759], ["Si", 0.3333, 0.3333, 0.4759], ["Si", 0.5, 0.6667, 0.4759], ["Si", 0.5, 0.1667, 0.4759], ["Si", 0.6667, 0.5, 0.4759], ["Si", 0.8333, 0.8333, 0.4759], ["Si", 0.6667, 1.0, 0.4759], ["Si", 0.8333, 0.3333, 0.4759], ["Si", 0.0, 0.6667, 0.4759], ["Si", 0.0, 0.1667, 0.4759], ["C", 0.1667, 0.6667, 0.4625], ["C", 0.3333, 0.0, 0.4625], ["C", 0.1667, 0.1667, 0.4625], ["C", 0.3333, 0.5, 0.4625], ["C", 0.5, 0.8333, 0.4625], ["C", 0.5, 0.3333, 0.4625], ["C", 0.6667, 0.6667, 0.4625], ["C", 0.8333, 0.0, 0.4625], ["C", 0.6667, 0.1667, 0.4625], ["C", 0.8333, 0.5, 0.4625], ["C", 0.0, 0.8333, 0.4625], ["C", 0.0, 0.3333, 0.4625], ["Si", 0.1667, 0.6667, 0.4223], ["Si", 0.3333, 0.0, 0.4223], ["Si", 0.1667, 0.1667, 0.4223], ["Si", 0.3333, 0.5, 0.4223], ["Si", 0.5, 0.8333, 0.4223], ["Si", 0.5, 0.3333, 0.4223], ["Si", 0.6667, 0.6667, 0.4223], ["Si", 0.8333, 0.0, 0.4223], ["Si", 0.6667, 0.1667, 0.4223], ["Si", 0.8333, 0.5, 0.4223], ["Si", 0.0, 0.8333, 0.4223], ["Si", 0.0, 0.3333, 0.4223], ["C", 1.0, 0.5, 0.4091], ["C", 0.1667, 0.8333, 0.4091], ["C", 0.0, 0.0, 0.4091], ["C", 0.1667, 0.3333, 0.4091], ["C", 0.3333, 0.6667, 0.4091], ["C", 0.3333, 0.1667, 0.4091], ["C", 0.5, 0.5, 0.4091], ["C", 0.6667, 0.8333, 0.4091], ["C", 0.5, 1.0, 0.4091], ["C", 0.6667, 0.3333, 0.4091], ["C", 0.8333, 0.6667, 0.4091], ["C", 0.8333, 0.1667, 0.4091], ["Si", 1.0, 0.5, 0.3688], ["Si", 0.1667, 0.8333, 0.3688], ["Si", 0.0, 0.0, 0.3688], ["Si", 0.1667, 0.3333, 0.3688], ["Si", 0.3333, 0.6667, 0.3688], ["Si", 0.3333, 0.1667, 0.3688], ["Si", 0.5, 0.5, 0.3688], ["Si", 0.6667, 0.8333, 0.3688], ["Si", 0.5, 1.0, 0.3688], ["Si", 0.6667, 0.3333, 0.3688], ["Si", 0.8333, 0.6667, 0.3688], ["Si", 0.8333, 0.1667, 0.3688], ["C", 0.1667, 0.6667, 0.3554], ["C", 0.3333, 0.0, 0.3554], ["C", 0.1667, 0.1667, 0.3554], ["C", 0.3333, 0.5, 0.3554], ["C", 0.5, 0.8333, 0.3554], ["C", 0.5, 0.3333, 0.3554], ["C", 0.6667, 0.6667, 0.3554], ["C", 0.8333, 0.0, 0.3554], ["C", 0.6667, 0.1667, 0.3554], ["C", 0.8333, 0.5, 0.3554], ["C", 0.0, 0.8333, 0.3554], ["C", 0.0, 0.3333, 0.3554], ["H", 0.1667, 0.6667, 0.3326], ["H", 0.3333, 0.0, 0.3326], ["H", 0.1667, 0.1667, 0.3326], ["H", 0.3333, 0.5, 0.3326], ["H", 0.5, 0.8333, 0.3326], ["H", 0.5, 0.3333, 0.3326], ["H", 0.6667, 0.6667, 0.3326], ["H", 0.8333, 0.0, 0.3326], ["H", 0.6667, 0.1667, 0.3326], ["H", 0.8333, 0.5, 0.3326], ["H", 0.0, 0.8333, 0.3326], ["H", 0.0, 0.3333, 0.3326], ["Si", 0.0005, 0.507, 0.9982], ["Si", 0.1664, 0.8385, 0.0002], ["Si", 0.9974, 0.0028, 0.0], ["Si", 0.1723, 0.3363, 0.9978], ["Si", 0.3298, 0.6685, 0.0006], ["Si", 0.334, 0.1681, 0.0008], ["Si", 0.5006, 0.5024, 0.0011], ["Si", 0.6574, 0.8335, 0.9986], ["Si", 0.4977, 0.0024, 0.001], ["Si", 0.6658, 0.3384, 0.9995], ["Si", 0.8312, 0.6673, 0.9993], ["Si", 0.8312, 0.1737, 0.9997], ["C", 0.165, 0.6701, 0.0133], ["C", 0.3325, 0.0022, 0.0139], ["C", 0.165, 0.1677, 0.0129], ["C", 0.3334, 0.5021, 0.0133], ["C", 0.4967, 0.8348, 0.0139], ["C", 0.4995, 0.3361, 0.0137], ["C", 0.6665, 0.6714, 0.0126], ["C", 0.8284, 0.0016, 0.0116], ["C", 0.6651, 0.1712, 0.0135], ["C", 0.8332, 0.5027, 0.0131], ["C", 0.9968, 0.8356, 0.0128], ["C", 0.0032, 0.3383, 0.011], ["Si", 0.1661, 0.667, 0.0534], ["Si", 0.3331, 0.0001, 0.0538], ["Si", 0.1662, 0.1669, 0.0533], ["Si", 0.333, 0.4999, 0.0535], ["Si", 0.4996, 0.8334, 0.0537], ["Si", 0.5001, 0.3338, 0.0537], ["Si", 0.6668, 0.6678, 0.0533], ["Si", 0.8321, 0.9999, 0.053], ["Si", 0.6666, 0.1679, 0.0535], ["Si", 0.8336, 0.5004, 0.0532], ["Si", 0.9993, 0.8336, 0.0533], ["Si", 0.001, 0.3347, 0.0525], ["C", 0.1667, 0.5, 0.0668], ["C", 0.3333, 0.8333, 0.0668], ["C", 0.1667, 1.0, 0.0668], ["C", 0.3333, 0.3333, 0.0668], ["C", 0.5, 0.6667, 0.0668], ["C", 0.5, 0.1667, 0.0668], ["C", 0.6667, 0.5, 0.0668], ["C", 0.8333, 0.8333, 0.0668], ["C", 0.6667, 1.0, 0.0668], ["C", 0.8333, 0.3333, 0.0668], ["C", 0.0, 0.6667, 0.0668], ["C", 0.0, 0.1667, 0.0668], ["Si", 0.1667, 0.5, 0.1071], ["Si", 0.3333, 0.8333, 0.1071], ["Si", 0.1667, 1.0, 0.1071], ["Si", 0.3333, 0.3333, 0.1071], ["Si", 0.5, 0.6667, 0.1071], ["Si", 0.5, 0.1667, 0.1071], ["Si", 0.6667, 0.5, 0.1071], ["Si", 0.8333, 0.8333, 0.1071], ["Si", 0.6667, 1.0, 0.1071], ["Si", 0.8333, 0.3333, 0.1071], ["Si", 0.0, 0.6667, 0.1071], ["Si", 0.0, 0.1667, 0.1071], ["C", 0.1667, 0.6667, 0.1206], ["C", 0.3333, 0.0, 0.1206], ["C", 0.1667, 0.1667, 0.1206], ["C", 0.3333, 0.5, 0.1206], ["C", 0.5, 0.8333, 0.1206], ["C", 0.5, 0.3333, 0.1206], ["C", 0.6667, 0.6667, 0.1206], ["C", 0.8333, 0.0, 0.1206], ["C", 0.6667, 0.1667, 0.1206], ["C", 0.8333, 0.5, 0.1206], ["C", 0.0, 0.8333, 0.1206], ["C", 0.0, 0.3333, 0.1206], ["Si", 0.1667, 0.6667, 0.1607], ["Si", 0.3333, 0.0, 0.1607], ["Si", 0.1667, 0.1667, 0.1607], ["Si", 0.3333, 0.5, 0.1607], ["Si", 0.5, 0.8333, 0.1607], ["Si", 0.5, 0.3333, 0.1607], ["Si", 0.6667, 0.6667, 0.1607], ["Si", 0.8333, 0.0, 0.1607], ["Si", 0.6667, 0.1667, 0.1607], ["Si", 0.8333, 0.5, 0.1607], ["Si", 0.0, 0.8333, 0.1607], ["Si", 0.0, 0.3333, 0.1607], ["C", 1.0, 0.5, 0.174], ["C", 0.1667, 0.8333, 0.174], ["C", 0.0, 0.0, 0.174], ["C", 0.1667, 0.3333, 0.174], ["C", 0.3333, 0.6667, 0.174], ["C", 0.3333, 0.1667, 0.174], ["C", 0.5, 0.5, 0.174], ["C", 0.6667, 0.8333, 0.174], ["C", 0.5, 1.0, 0.174], ["C", 0.6667, 0.3333, 0.174], ["C", 0.8333, 0.6667, 0.174], ["C", 0.8333, 0.1667, 0.174], ["Si", 1.0, 0.5, 0.2143], ["Si", 0.1667, 0.8333, 0.2143], ["Si", 0.0, 0.0, 0.2143], ["Si", 0.1667, 0.3333, 0.2143], ["Si", 0.3333, 0.6667, 0.2143], ["Si", 0.3333, 0.1667, 0.2143], ["Si", 0.5, 0.5, 0.2143], ["Si", 0.6667, 0.8333, 0.2143], ["Si", 0.5, 1.0, 0.2143], ["Si", 0.6667, 0.3333, 0.2143], ["Si", 0.8333, 0.6667, 0.2143], ["Si", 0.8333, 0.1667, 0.2143], ["C", 0.1667, 0.6667, 0.2277], ["C", 0.3333, 0.0, 0.2277], ["C", 0.1667, 0.1667, 0.2277], ["C", 0.3333, 0.5, 0.2277], ["C", 0.5, 0.8333, 0.2277], ["C", 0.5, 0.3333, 0.2277], ["C", 0.6667, 0.6667, 0.2277], ["C", 0.8333, 0.0, 0.2277], ["C", 0.6667, 0.1667, 0.2277], ["C", 0.8333, 0.5, 0.2277], ["C", 0.0, 0.8333, 0.2277], ["C", 0.0, 0.3333, 0.2277], ["H", 0.1667, 0.6667, 0.2505], ["H", 0.3333, 0.0, 0.2505], ["H", 0.1667, 0.1667, 0.2505], ["H", 0.3333, 0.5, 0.2505], ["H", 0.5, 0.8333, 0.2505], ["H", 0.5, 0.3333, 0.2505], ["H", 0.6667, 0.6667, 0.2505], ["H", 0.8333, 0.0, 0.2505], ["H", 0.6667, 0.1667, 0.2505], ["H", 0.8333, 0.5, 0.2505], ["H", 0.0, 0.8333, 0.2505], ["H", 0.0, 0.3333, 0.2505], ["O", 0.4095, 0.6209, 0.7424], ["Zr", 0.7525, 0.5556, 0.7162], ["O", 0.3118, 0.1491, 0.6193], ["Zr", 0.8192, 0.7464, 0.8856], ["O", 0.0663, 0.5009, 0.8555], ["O", 0.7681, 0.5443, 0.6715], ["O", 0.9846, 0.1553, 0.6643], ["O", 0.7339, 0.8564, 0.8183], ["O", 0.0812, 0.4789, 0.8023], ["O", 0.3814, 0.2388, 0.8013], ["O", 0.0027, 0.4865, 0.6177], ["O", 0.4388, 0.9898, 0.8145], ["O", 0.653, 0.3343, 0.7056], ["O", 0.6632, 0.3541, 0.9648], ["Zr", 0.3277, 0.1509, 0.7066], ["O", 0.9995, 0.0124, 0.9641], ["O", 0.702, 0.0764, 0.8353], ["Zr", 0.7927, 0.994, 0.6478], ["O", 0.5072, 0.5246, 0.6168], ["P", 0.9967, 0.4034, 0.8293], ["O", 0.5741, 0.0832, 0.9063], ["O", 0.933, 0.7667, 0.7921], ["O", 0.8381, 0.3611, 0.827], ["O", 0.2012, 0.3357, 0.9635], ["O", 0.1529, 0.7274, 0.9058], ["Zr", 0.8793, 0.0384, 0.8389], ["Zr", 0.2266, 0.5333, 0.7667], ["O", 0.0136, 0.2677, 0.8345], ["O", 0.2553, 0.7332, 0.766], ["Zr", 0.1587, 0.1448, 0.6491], ["O", 0.8456, 0.1689, 0.6176], ["O", 0.2754, 0.2817, 0.6836], ["Zr", 0.3831, 0.4889, 0.7086], ["O", 0.6268, 0.3393, 0.9055], ["O", 0.4607, 0.1657, 0.6697], ["O", 0.1812, 0.4676, 0.6695], ["Zr", 0.0254, 0.6937, 0.9388], ["O", 0.4353, 0.6978, 0.6824], ["O", 0.3153, 0.3905, 0.8512], ["Zr", 0.6117, 0.2231, 0.8224], ["O", 0.6385, 0.6729, 0.912], ["O", 0.1881, 0.0072, 0.672], ["O", 0.3428, 0.6771, 0.6174], ["O", 0.6444, 0.439, 0.8116], ["O", 0.8459, 0.5986, 0.9102], ["O", 0.4937, 0.0089, 0.618], ["O", 0.6027, 0.1761, 0.7806], ["Zr", 0.3866, 0.948, 0.7717], ["P", 0.9634, 0.0011, 0.9318], ["O", 0.0726, 0.2127, 0.7806], ["O", 0.1834, 0.8454, 0.6185], ["P", 0.4899, 0.8578, 0.6897], ["O", 0.3313, 0.6619, 0.9658], ["O", 0.9198, 0.751, 0.8466], ["O", 0.8493, 0.944, 0.8741], ["O", 0.6121, 0.9599, 0.6692], ["O", 0.5046, 0.0017, 0.9663], ["O", 0.6299, 0.6399, 0.7793], ["Zr", 0.5465, 0.8793, 0.8225], ["O", 0.5398, 0.8677, 0.7793], ["Zr", 0.9977, 0.3496, 0.6473], ["O", 0.1584, 0.8436, 0.9659], ["Zr", 0.6259, 0.7868, 0.7501], ["Zr", 0.0116, 0.8751, 0.7532], ["O", 0.0845, 0.1344, 0.9169], ["Zr", 0.51, 0.4125, 0.7756], ["O", 0.82, 0.2861, 0.6686], ["O", 0.9953, 0.0131, 0.6191], ["O", 0.4145, 0.3458, 0.7332], ["O", 0.1832, 0.344, 0.6197], ["O", 0.3681, 0.144, 0.9067], ["O", 0.1629, 0.3951, 0.732], ["Zr", 0.1028, 0.8785, 0.8213], ["Zr", 0.4586, 0.6364, 0.9392], ["O", 0.2113, 0.8156, 0.8452], ["Zr", 0.6622, 0.0338, 0.9408], ["Zr", 0.6679, 0.2328, 0.7406], ["Zr", 0.226, 0.2755, 0.8151], ["O", 0.8374, 0.2048, 0.7381], ["O", 0.7966, 0.8351, 0.6678], ["Zr", 0.0118, 0.1802, 0.7422], ["O", 0.1952, 0.9456, 0.7801], ["O", 0.4386, 0.0813, 0.7353], ["Zr", 0.7473, 0.6596, 0.8167], ["O", 0.3593, 0.6384, 0.902], ["O", 0.8145, 0.1752, 0.9649], ["O", 0.8534, 0.9317, 0.7495], ["O", 0.6777, 0.8303, 0.6178], ["O", 0.0049, 0.5307, 0.9636], ["O", 0.3613, 0.8815, 0.6839], ["O", 0.6984, 0.4353, 0.7537], ["Zr", 0.4508, 0.5501, 0.8747], ["O", 0.5526, 0.8929, 0.72], ["O", 0.8214, 0.994, 0.9257], ["Zr", 0.6655, 0.4929, 0.9356], ["Zr", 0.338, 0.974, 0.6463], ["O", 0.663, 0.3405, 0.6186], ["Zr", 0.6978, 0.6536, 0.6466], ["Zr", 0.3518, 0.5407, 0.6443], ["O", 0.8302, 0.6673, 0.6162], ["Zr", 0.6643, 0.3247, 0.6612], ["O", 0.0838, 0.0557, 0.8289], ["O", 0.9485, 0.712, 0.7277], ["O", 0.5125, 0.5108, 0.9655], ["O", 0.1319, 0.0679, 0.7298], ["O", 0.4984, 0.5181, 0.6692], ["O", 0.628, 0.8277, 0.9629], ["P", 0.5182, 0.1855, 0.8955], ["O", 0.3407, 0.4577, 0.7894], ["O", 0.8275, 0.6583, 0.9641], ["O", 0.9676, 0.8681, 0.9203], ["O", 0.4208, 0.4331, 0.9149], ["Zr", 0.2278, 0.6856, 0.8723], ["O", 0.6254, 0.6383, 0.7194], ["O", 0.6457, 0.6236, 0.8567], ["Zr", 0.2822, 0.2468, 0.9348], ["O", 0.4246, 0.7137, 0.8498], ["O", 0.3406, 0.1704, 0.9663], ["O", 0.5222, 0.1876, 0.8625]]}, "structure_after_r2scan": {"lattice_angstrom": [[9.228, 5.328, 0.0], [-9.228, 5.328, 0.0], [0.0, 0.0, 47.0]], "sites_fractional": [["Si", 0.0029, 0.4992, 0.5838], ["Si", 0.168, 0.8331, 0.5834], ["Si", 0.9993, 0.9992, 0.5834], ["Si", 0.1713, 0.3345, 0.5832], ["Si", 0.3346, 0.6706, 0.5827], ["Si", 0.3322, 0.1631, 0.5839], ["Si", 0.5043, 0.5043, 0.5823], ["Si", 0.6689, 0.8325, 0.5823], ["Si", 0.5023, 0.0018, 0.583], ["Si", 0.6678, 0.3337, 0.5841], ["Si", 0.8336, 0.6656, 0.5832], ["Si", 0.8372, 0.1682, 0.5829], ["C", 0.1667, 0.6668, 0.5698], ["C", 0.3348, 0.0002, 0.5697], ["C", 0.1676, 0.1663, 0.5704], ["C", 0.3353, 0.5019, 0.5699], ["C", 0.5027, 0.8351, 0.5699], ["C", 0.4996, 0.3328, 0.571], ["C", 0.6692, 0.6674, 0.5688], ["C", 0.8346, 0.0004, 0.5696], ["C", 0.6695, 0.1682, 0.5703], ["C", 0.8354, 0.4994, 0.5706], ["C", 0.001, 0.8335, 0.5705], ["C", 0.0041, 0.3337, 0.5699], ["Si", 0.1663, 0.6666, 0.5297], ["Si", 0.3335, 0.0001, 0.5296], ["Si", 0.1667, 0.1665, 0.5298], ["Si", 0.3333, 0.5001, 0.5296], ["Si", 0.5004, 0.8337, 0.5296], ["Si", 0.4997, 0.3329, 0.53], ["Si", 0.6671, 0.6668, 0.5292], ["Si", 0.8335, 1.0, 0.5295], ["Si", 0.6672, 0.167, 0.5298], ["Si", 0.8337, 0.4997, 0.53], ["Si", 0.0, 0.8332, 0.5299], ["Si", 0.0009, 0.3334, 0.5297], ["C", 0.1667, 0.5, 0.5162], ["C", 0.3333, 0.8333, 0.5162], ["C", 0.1667, 1.0, 0.5162], ["C", 0.3333, 0.3333, 0.5162], ["C", 0.5, 0.6667, 0.5162], ["C", 0.5, 0.1667, 0.5162], ["C", 0.6667, 0.5, 0.5162], ["C", 0.8333, 0.8333, 0.5162], ["C", 0.6667, 1.0, 0.5162], ["C", 0.8333, 0.3333, 0.5162], ["C", 0.0, 0.6667, 0.5162], ["C", 0.0, 0.1667, 0.5162], ["Si", 0.1667, 0.5, 0.4759], ["Si", 0.3333, 0.8333, 0.4759], ["Si", 0.1667, 1.0, 0.4759], ["Si", 0.3333, 0.3333, 0.4759], ["Si", 0.5, 0.6667, 0.4759], ["Si", 0.5, 0.1667, 0.4759], ["Si", 0.6667, 0.5, 0.4759], ["Si", 0.8333, 0.8333, 0.4759], ["Si", 0.6667, 1.0, 0.4759], ["Si", 0.8333, 0.3333, 0.4759], ["Si", 0.0, 0.6667, 0.4759], ["Si", 0.0, 0.1667, 0.4759], ["C", 0.1667, 0.6667, 0.4625], ["C", 0.3333, 0.0, 0.4625], ["C", 0.1667, 0.1667, 0.4625], ["C", 0.3333, 0.5, 0.4625], ["C", 0.5, 0.8333, 0.4625], ["C", 0.5, 0.3333, 0.4625], ["C", 0.6667, 0.6667, 0.4625], ["C", 0.8333, 0.0, 0.4625], ["C", 0.6667, 0.1667, 0.4625], ["C", 0.8333, 0.5, 0.4625], ["C", 0.0, 0.8333, 0.4625], ["C", 0.0, 0.3333, 0.4625], ["Si", 0.1667, 0.6667, 0.4223], ["Si", 0.3333, 0.0, 0.4223], ["Si", 0.1667, 0.1667, 0.4223], ["Si", 0.3333, 0.5, 0.4223], ["Si", 0.5, 0.8333, 0.4223], ["Si", 0.5, 0.3333, 0.4223], ["Si", 0.6667, 0.6667, 0.4223], ["Si", 0.8333, 0.0, 0.4223], ["Si", 0.6667, 0.1667, 0.4223], ["Si", 0.8333, 0.5, 0.4223], ["Si", 0.0, 0.8333, 0.4223], ["Si", 0.0, 0.3333, 0.4223], ["C", 1.0, 0.5, 0.4091], ["C", 0.1667, 0.8333, 0.4091], ["C", 0.0, 0.0, 0.4091], ["C", 0.1667, 0.3333, 0.4091], ["C", 0.3333, 0.6667, 0.4091], ["C", 0.3333, 0.1667, 0.4091], ["C", 0.5, 0.5, 0.4091], ["C", 0.6667, 0.8333, 0.4091], ["C", 0.5, 1.0, 0.4091], ["C", 0.6667, 0.3333, 0.4091], ["C", 0.8333, 0.6667, 0.4091], ["C", 0.8333, 0.1667, 0.4091], ["Si", 1.0, 0.5, 0.3688], ["Si", 0.1667, 0.8333, 0.3688], ["Si", 0.0, 0.0, 0.3688], ["Si", 0.1667, 0.3333, 0.3688], ["Si", 0.3333, 0.6667, 0.3688], ["Si", 0.3333, 0.1667, 0.3688], ["Si", 0.5, 0.5, 0.3688], ["Si", 0.6667, 0.8333, 0.3688], ["Si", 0.5, 1.0, 0.3688], ["Si", 0.6667, 0.3333, 0.3688], ["Si", 0.8333, 0.6667, 0.3688], ["Si", 0.8333, 0.1667, 0.3688], ["C", 0.1667, 0.6667, 0.3554], ["C", 0.3333, 0.0, 0.3554], ["C", 0.1667, 0.1667, 0.3554], ["C", 0.3333, 0.5, 0.3554], ["C", 0.5, 0.8333, 0.3554], ["C", 0.5, 0.3333, 0.3554], ["C", 0.6667, 0.6667, 0.3554], ["C", 0.8333, 0.0, 0.3554], ["C", 0.6667, 0.1667, 0.3554], ["C", 0.8333, 0.5, 0.3554], ["C", 0.0, 0.8333, 0.3554], ["C", 0.0, 0.3333, 0.3554], ["H", 0.1667, 0.6667, 0.3326], ["H", 0.3333, 0.0, 0.3326], ["H", 0.1667, 0.1667, 0.3326], ["H", 0.3333, 0.5, 0.3326], ["H", 0.5, 0.8333, 0.3326], ["H", 0.5, 0.3333, 0.3326], ["H", 0.6667, 0.6667, 0.3326], ["H", 0.8333, 0.0, 0.3326], ["H", 0.6667, 0.1667, 0.3326], ["H", 0.8333, 0.5, 0.3326], ["H", 0.0, 0.8333, 0.3326], ["H", 0.0, 0.3333, 0.3326], ["Si", 0.9995, 0.5025, 0.999], ["Si", 0.1662, 0.8354, 0.0004], ["Si", 0.9953, 0.9978, 0.9999], ["Si", 0.1684, 0.3306, 0.9983], ["Si", 0.329, 0.6642, 0.0004], ["Si", 0.3329, 0.1655, 0.0003], ["Si", 0.4992, 0.4979, 0.0004], ["Si", 0.6562, 0.8295, 0.9986], ["Si", 0.497, 0.9984, 0.0012], ["Si", 0.6652, 0.3331, 0.0003], ["Si", 0.8317, 0.6639, 0.0001], ["Si", 0.8302, 0.1688, 1.0], ["C", 0.165, 0.6671, 0.0134], ["C", 0.3322, 0.0001, 0.0137], ["C", 0.1632, 0.163, 0.0129], ["C", 0.3322, 0.498, 0.013], ["C", 0.4954, 0.8309, 0.0139], ["C", 0.4986, 0.3328, 0.0136], ["C", 0.6653, 0.6672, 0.0124], ["C", 0.8278, 0.9978, 0.0118], ["C", 0.6646, 0.1669, 0.0138], ["C", 0.8324, 0.4989, 0.0136], ["C", 0.9968, 0.8329, 0.013], ["C", 0.0011, 0.3342, 0.0115], ["Si", 0.1664, 0.6667, 0.0534], ["Si", 0.3331, 0.9999, 0.0537], ["Si", 0.1659, 0.1659, 0.0532], ["Si", 0.333, 0.4992, 0.0533], ["Si", 0.4992, 0.8326, 0.0537], ["Si", 0.4998, 0.3333, 0.0536], ["Si", 0.6664, 0.667, 0.0532], ["Si", 0.8319, 0.9991, 0.053], ["Si", 0.6664, 0.167, 0.0537], ["Si", 0.8334, 0.4997, 0.0535], ["Si", 0.9993, 0.8332, 0.0534], ["Si", 0.0005, 0.3338, 0.0527], ["C", 0.1667, 0.5, 0.0668], ["C", 0.3333, 0.8333, 0.0668], ["C", 0.1667, 1.0, 0.0668], ["C", 0.3333, 0.3333, 0.0668], ["C", 0.5, 0.6667, 0.0668], ["C", 0.5, 0.1667, 0.0668], ["C", 0.6667, 0.5, 0.0668], ["C", 0.8333, 0.8333, 0.0668], ["C", 0.6667, 1.0, 0.0668], ["C", 0.8333, 0.3333, 0.0668], ["C", 0.0, 0.6667, 0.0668], ["C", 0.0, 0.1667, 0.0668], ["Si", 0.1667, 0.5, 0.1071], ["Si", 0.3333, 0.8333, 0.1071], ["Si", 0.1667, 1.0, 0.1071], ["Si", 0.3333, 0.3333, 0.1071], ["Si", 0.5, 0.6667, 0.1071], ["Si", 0.5, 0.1667, 0.1071], ["Si", 0.6667, 0.5, 0.1071], ["Si", 0.8333, 0.8333, 0.1071], ["Si", 0.6667, 1.0, 0.1071], ["Si", 0.8333, 0.3333, 0.1071], ["Si", 0.0, 0.6667, 0.1071], ["Si", 0.0, 0.1667, 0.1071], ["C", 0.1667, 0.6667, 0.1206], ["C", 0.3333, 0.0, 0.1206], ["C", 0.1667, 0.1667, 0.1206], ["C", 0.3333, 0.5, 0.1206], ["C", 0.5, 0.8333, 0.1206], ["C", 0.5, 0.3333, 0.1206], ["C", 0.6667, 0.6667, 0.1206], ["C", 0.8333, 0.0, 0.1206], ["C", 0.6667, 0.1667, 0.1206], ["C", 0.8333, 0.5, 0.1206], ["C", 0.0, 0.8333, 0.1206], ["C", 0.0, 0.3333, 0.1206], ["Si", 0.1667, 0.6667, 0.1607], ["Si", 0.3333, 0.0, 0.1607], ["Si", 0.1667, 0.1667, 0.1607], ["Si", 0.3333, 0.5, 0.1607], ["Si", 0.5, 0.8333, 0.1607], ["Si", 0.5, 0.3333, 0.1607], ["Si", 0.6667, 0.6667, 0.1607], ["Si", 0.8333, 0.0, 0.1607], ["Si", 0.6667, 0.1667, 0.1607], ["Si", 0.8333, 0.5, 0.1607], ["Si", 0.0, 0.8333, 0.1607], ["Si", 0.0, 0.3333, 0.1607], ["C", 1.0, 0.5, 0.174], ["C", 0.1667, 0.8333, 0.174], ["C", 0.0, 0.0, 0.174], ["C", 0.1667, 0.3333, 0.174], ["C", 0.3333, 0.6667, 0.174], ["C", 0.3333, 0.1667, 0.174], ["C", 0.5, 0.5, 0.174], ["C", 0.6667, 0.8333, 0.174], ["C", 0.5, 1.0, 0.174], ["C", 0.6667, 0.3333, 0.174], ["C", 0.8333, 0.6667, 0.174], ["C", 0.8333, 0.1667, 0.174], ["Si", 1.0, 0.5, 0.2143], ["Si", 0.1667, 0.8333, 0.2143], ["Si", 0.0, 0.0, 0.2143], ["Si", 0.1667, 0.3333, 0.2143], ["Si", 0.3333, 0.6667, 0.2143], ["Si", 0.3333, 0.1667, 0.2143], ["Si", 0.5, 0.5, 0.2143], ["Si", 0.6667, 0.8333, 0.2143], ["Si", 0.5, 1.0, 0.2143], ["Si", 0.6667, 0.3333, 0.2143], ["Si", 0.8333, 0.6667, 0.2143], ["Si", 0.8333, 0.1667, 0.2143], ["C", 0.1667, 0.6667, 0.2277], ["C", 0.3333, 0.0, 0.2277], ["C", 0.1667, 0.1667, 0.2277], ["C", 0.3333, 0.5, 0.2277], ["C", 0.5, 0.8333, 0.2277], ["C", 0.5, 0.3333, 0.2277], ["C", 0.6667, 0.6667, 0.2277], ["C", 0.8333, 0.0, 0.2277], ["C", 0.6667, 0.1667, 0.2277], ["C", 0.8333, 0.5, 0.2277], ["C", 0.0, 0.8333, 0.2277], ["C", 0.0, 0.3333, 0.2277], ["H", 0.1667, 0.6667, 0.2505], ["H", 0.3333, 0.0, 0.2505], ["H", 0.1667, 0.1667, 0.2505], ["H", 0.3333, 0.5, 0.2505], ["H", 0.5, 0.8333, 0.2505], ["H", 0.5, 0.3333, 0.2505], ["H", 0.6667, 0.6667, 0.2505], ["H", 0.8333, 0.0, 0.2505], ["H", 0.6667, 0.1667, 0.2505], ["H", 0.8333, 0.5, 0.2505], ["H", 0.0, 0.8333, 0.2505], ["H", 0.0, 0.3333, 0.2505], ["O", 0.3918, 0.5808, 0.7395], ["Zr", 0.748, 0.5153, 0.7163], ["O", 0.3136, 0.1437, 0.6194], ["Zr", 0.8147, 0.7186, 0.8854], ["O", 0.0723, 0.4864, 0.8544], ["O", 0.7413, 0.5142, 0.6717], ["O", 0.9941, 0.1524, 0.663], ["O", 0.7344, 0.8276, 0.8174], ["O", 0.0736, 0.4375, 0.8019], ["O", 0.3724, 0.2049, 0.8026], ["O", 0.0105, 0.4852, 0.6183], ["O", 0.4374, 0.9533, 0.8147], ["O", 0.664, 0.2994, 0.7057], ["O", 0.6658, 0.3433, 0.9655], ["Zr", 0.3109, 0.1032, 0.7073], ["O", 0.989, 0.9967, 0.9639], ["O", 0.6976, 0.0448, 0.8342], ["Zr", 0.806, 0.9903, 0.6459], ["O", 0.5104, 0.5236, 0.6172], ["P", 0.9953, 0.3761, 0.8303], ["O", 0.5752, 0.0967, 0.9086], ["O", 0.9249, 0.7271, 0.7932], ["O", 0.836, 0.3327, 0.8287], ["O", 0.1876, 0.3229, 0.9639], ["O", 0.1515, 0.699, 0.9068], ["Zr", 0.8764, 0.0117, 0.8382], ["Zr", 0.2176, 0.4975, 0.7659], ["O", 0.0117, 0.2421, 0.8376], ["O", 0.2462, 0.698, 0.7667], ["Zr", 0.1594, 0.1224, 0.6488], ["O", 0.8503, 0.1694, 0.6179], ["O", 0.2507, 0.2324, 0.6871], ["Zr", 0.3597, 0.4325, 0.7075], ["O", 0.5905, 0.3401, 0.9053], ["O", 0.4542, 0.1379, 0.6711], ["O", 0.1997, 0.4599, 0.6723], ["Zr", 0.0307, 0.685, 0.9395], ["O", 0.5117, 0.7227, 0.6672], ["O", 0.3167, 0.3699, 0.8509], ["Zr", 0.6089, 0.1884, 0.8233], ["O", 0.6326, 0.6386, 0.912], ["O", 0.1829, 0.9758, 0.6711], ["O", 0.3358, 0.6738, 0.6174], ["O", 0.6387, 0.4034, 0.8118], ["O", 0.8499, 0.5804, 0.9113], ["O", 0.4967, 0.0038, 0.618], ["O", 0.5877, 0.1471, 0.7811], ["Zr", 0.3763, 0.9117, 0.7724], ["P", 0.9536, 0.9841, 0.9315], ["O", 0.0466, 0.1508, 0.7843], ["O", 0.1783, 0.8377, 0.618], ["P", 0.5232, 0.8525, 0.6838], ["O", 0.3292, 0.6538, 0.9655], ["O", 0.9131, 0.7139, 0.8472], ["O", 0.8395, 0.9124, 0.8732], ["O", 0.6458, 0.9939, 0.6709], ["O", 0.5052, 0.997, 0.9666], ["O", 0.6133, 0.5986, 0.78], ["Zr", 0.546, 0.8429, 0.8201], ["O", 0.532, 0.8324, 0.7769], ["Zr", 0.0102, 0.3484, 0.6474], ["O", 0.1603, 0.8391, 0.9659], ["Zr", 0.6131, 0.742, 0.7477], ["Zr", 0.0008, 0.8287, 0.7542], ["O", 0.0745, 0.118, 0.9168], ["Zr", 0.5011, 0.3711, 0.7757], ["O", 0.8395, 0.3012, 0.6684], ["O", 0.9954, 0.0056, 0.6187], ["O", 0.4041, 0.2995, 0.7331], ["O", 0.1858, 0.3399, 0.6196], ["O", 0.3485, 0.1268, 0.9051], ["O", 0.142, 0.3425, 0.7348], ["Zr", 0.0945, 0.8493, 0.8229], ["Zr", 0.4571, 0.6339, 0.9383], ["O", 0.2157, 0.8112, 0.8483], ["Zr", 0.6609, 0.0308, 0.9409], ["Zr", 0.658, 0.1917, 0.7408], ["Zr", 0.2209, 0.2455, 0.8166], ["O", 0.8209, 0.1537, 0.7414], ["O", 0.8111, 0.8328, 0.6672], ["Zr", 0.9946, 0.1293, 0.7452], ["O", 0.1866, 0.9084, 0.7819], ["O", 0.4305, 0.0364, 0.7349], ["Zr", 0.7378, 0.6218, 0.8166], ["O", 0.3954, 0.6736, 0.9], ["O", 0.8149, 0.1663, 0.965], ["O", 0.8402, 0.8814, 0.7499], ["O", 0.6794, 0.8316, 0.6173], ["O", 0.0038, 0.5225, 0.9644], ["O", 0.377, 0.8467, 0.6798], ["O", 0.6867, 0.396, 0.7538], ["Zr", 0.4475, 0.5352, 0.8743], ["O", 0.562, 0.8481, 0.7151], ["O", 0.8112, 0.9766, 0.925], ["Zr", 0.6754, 0.4885, 0.9379], ["Zr", 0.3365, 0.9484, 0.6455], ["O", 0.6612, 0.3296, 0.6187], ["Zr", 0.69, 0.6452, 0.6487], ["Zr", 0.3552, 0.5365, 0.643], ["O", 0.8199, 0.6614, 0.6177], ["Zr", 0.6588, 0.2981, 0.6604], ["O", 0.082, 0.0263, 0.8317], ["O", 0.9445, 0.6674, 0.7286], ["O", 0.5101, 0.5018, 0.9644], ["O", 0.1208, 0.0213, 0.7318], ["O", 0.471, 0.4769, 0.6703], ["O", 0.6261, 0.8206, 0.9631], ["P", 0.5034, 0.1804, 0.8957], ["O", 0.3258, 0.414, 0.7878], ["O", 0.8311, 0.6533, 0.9649], ["O", 0.9586, 0.8507, 0.9203], ["O", 0.3685, 0.4306, 0.9139], ["Zr", 0.2316, 0.6728, 0.8724], ["O", 0.6162, 0.593, 0.7196], ["O", 0.6407, 0.5983, 0.8565], ["Zr", 0.2698, 0.2416, 0.9346], ["O", 0.4139, 0.6798, 0.8464], ["O", 0.3389, 0.1703, 0.9658], ["O", 0.5194, 0.1754, 0.8629]]}, "definitions": "The barrier for holes is the channel's valence edge less the insulator's, and that for electrons is the insulator's conduction edge less the channel's. By our own rule, the glass's valence edge passes over one filled level for every 20 anions, which in oxides usually puts it 0.2 to 0.7 eV under the highest, and with nitrogen can put it further. Its conduction edge passes over up to as many empty levels that are spread over fewer than ten atoms.", "run_times": ["r²SCAN and HSE06 on the channel's crystal (8 atoms): 8 s on 16 vCPUs (Intel Xeon).", "melt, quench and vibrations of the glass with PET-MAD, 6 runs (107 atoms): 3,050 to 3,135 s each on 4 vCPUs (AMD EPYC).", "r²SCAN relaxation of the glass in the DFT code, 6 runs (107 atoms): 244 to 1,217 s each on 16 vCPUs (AMD EPYC, Intel Xeon).", "levels of the glass in the DFT code, once with HSE06 and twice with dielectric-dependent PBE0, 6 runs (107 atoms): 232 to 484 s each on 16 vCPUs (AMD EPYC, Intel Xeon).", "melt and quench of the insulator on the channel with PET-MAD, 10 runs (287 atoms): 834 to 2,010 s each on 16 vCPUs (AMD EPYC, Intel Xeon).", "r²SCAN relaxation of the stack in the DFT code, 10 runs (383 atoms): 207 to 511 s each on 16 vCPUs (AMD EPYC, Intel Xeon)."]}